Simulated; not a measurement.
{"formula": "LaSe2", "space_group": "P4/nmm", "property": "Seebeck coefficient against doping and temperature", "of": {"carriers": "holes"}, "method": {"name": "Boltzmann equation at a constant relaxation time, on HSE06's bands with spin–orbit coupling, as our own script fitted them to its levels and r²SCAN's", "program": "The DFT code and BoltzTraP2 26.3.1", "known_error": "In our tests on five undoped semimetals at 300 K, it had the wrong sign in two, and missed the measured coefficients by 8 to 79 μV/K, while it gave another, Fe₂VAl, a false gap of about 1 eV. In later tests with the DFT code on ScAs and WSi₂, whose bands overlap by over 1 eV, it had the right signs, and missed their small coefficients by up to 7 μV/K. Our only test on a doped crystal whose bands overlap by over 0.1 eV in r²SCAN was Cu₃SbSe₄, which is really a semiconductor, and there it missed measured coefficients by up to 370 μV/K."}, "notes": ["Each mass is that of one parabolic band with as many holes and the same conductivity or Seebeck coefficient. Those are of the holes alone, and count the undoped crystal's own among them. The Seebeck mass is null where no such band was found.", "While one sign of carrier conducts, the coefficient depends on how the relaxation time changes with energy, and not on its length. The second set of values has scattering in proportion to the density of states, which in doped crystals missed measurements by more, nearly always falling short, and sometimes had the wrong sign. Among undoped semimetals it had the measured sign in CoSi, NbP, NbAs, TaAs and ScAs, but on r²SCAN's bands not in Fe₂VAl.", "Doping only moves the Fermi level in the static crystal's bands, which is crude at 10²¹ per cm³. Phonon drag and polarons are left out, and whether the crystal can be so doped or so heated isn't calculated.", "The remaining notes are on the crystal's structure and ground state.", "A real form can lie above another if it is made at high pressure or temperature. DFT can also misrank two forms, as r²SCAN puts rutile above anatase, and hcp Co above bcc."], "caution": "Some of these results are doubtful; see the notes after them.", "structure": {"origin_choice": 2, "cell": {"a": 4.213, "c": 8.636}, "sites": [["La", "2c", 0.25, 0.25, 0.2754], ["Se", "2a", 0.75, 0.25, 0], ["Se", "2c", 0.25, 0.25, 0.6345]], "relaxed_in": "r²SCAN+rVV10", "starting_structure": "a calculated one from the Materials Project"}, "values": {"seebeck_coefficient_microvolt_per_K": null}, "ground_state": {"method": "r²SCAN+rVV10", "program": "dft", "energy_above_hull_meV_per_atom": 35, "magnetic_order": "none"}, "notes_on_the_results": {"notes": ["The fit to HSE06's levels misses by more than our check allows. The interpolation misses further points by about 15 meV, which is more than our check allows. So the figures are only a guide, and aren't counted as this crystal's values.", "The bands are r²SCAN's, corrected by a fit to HSE06's own levels at 79 k-points. Near the edges the fit misses a point that is left out of it by about 33 meV, on average.", "The bands have an overlap of 4.64 eV, against an overlap of 3.83 eV in r²SCAN with spin–orbit coupling. A narrow gap or an overlap can change much with the method, and these results with it. HSE06 was made self-consistent on a thin k-mesh, which can widen a narrow gap by about 0.05 eV. HSE06 places f bands only roughly, so these results would be unreliable if the narrow f bands of La lay near a band edge, which this calculation doesn't tell.", "Within 0.3 eV of their top, the valence bands have maxima at a point near k = (0.5, 0.5, 0.08) (2 valleys) and at A (one valley, 0.01 eV lower). Here k is in the reciprocal axes of the conventional cell. Valleys with a barrier of under 15 meV between them count as one.", "BoltzTraP2 interpolated the bands from 732 k-points that symmetry leaves distinct, and misses further points in and around the overlap by about 15 meV.", "If the real crystal has a gap, even HSE06 may leave it too narrow or closed, since the structure was relaxed without one, which can move the bonds that set it.", "The undoped crystal's own electrons and holes change the coefficient by 10 μV/K or more up to 10²⁰ per cm³ at 300 K, up to 10²¹ at 600 K and up to 10²¹ at 900 K, and the second set's often at heavier doping and lower temperature too. Those values, of which some even have their sign reversed, hang on the overlap, and on giving electrons and holes the same relaxation time.", "The undoped values hang on the overlap, and the coefficient above all on the assumption that electrons and holes have the same relaxation time. At 300 K the two sets disagree even in its sign, so the bands alone don't settle it.", "The values without an axis are for grains of all orientations side by side. It can conduct under 5% as well along c as it does at best, so the coefficient there is of little use, and a few carriers of the other sign can set it.", "The highest power factor is sought among the dopings of 10¹⁷ to 10²¹ per cm³ that give the coefficient the carriers' own sign, and leave the Fermi level within 0.5 eV of the overlap. At 600 and 900 K it is still rising at one of those limits. At 300, 600 and 900 K its coefficient is under 100 μV/K in size, so the carriers' own conduction of heat would leave a poor thermoelectric.", "The remaining notes are on the crystal's structure and ground state.", "The crystal lies 35 meV per atom above another structure of this formula, one from the Materials Project in space group P2_1/c."]}, "run_times": {"this_property": ["r²SCAN single point, 2 runs (6 atoms): 4 s (64 k-points) and 10 s (576 k-points) on 4 vCPUs (AMD EPYC).", "r²SCAN single point with band energies (6 atoms, 294 k-points, bands at 148 k-points): 12 s on 4 vCPUs (Intel Xeon).", "r²SCAN+SOC single point with band energies, 10 runs (6 atoms, 384 k-points): from 12 s (bands at 10 k-points) to 36 s (bands at 104 k-points) on 16 vCPUs, summing to 3.6 min.", "Gaussian-process model of a hybrid's correction to the bands, 5 runs: 2 s each on 4 vCPUs (AMD EPYC), summing to 10 s.", "HSE06+SOC single point with band energies, 4 runs (6 atoms, 32 k-points, light settings): from 33 s to 1.8 min (both of those: bands at 16 k-points) on 16 vCPUs, summing to 4.5 min.", "BoltzTraP2, band interpolation and Boltzmann transport (6 atoms, 18 bands, 732 irreducible k-points): 34 s on 4 vCPUs (AMD EPYC).", "BoltzTraP2, band interpolation and search for valleys (6 atoms, 18 bands, 732 irreducible k-points): 24 s on 4 vCPUs (AMD EPYC).", "Together these used 2.3 vCPU-hours."]}}